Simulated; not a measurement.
{"formula": "Fe2GeO4", "space_group": "I4_1/a", "property": "the band gap in LAK, TASK, mTASK or HLE17, semilocal stand-ins for a hybrid", "method": {"name": "a meta-GGA made for gaps, starting from the crystal as relaxed in r²SCAN+U (U = 2.5 eV on Fe)", "program": "VASP 6.6.1", "settings": {"functional": "mTASK"}, "run_in": "mTASK", "in_general": "Each meta-GGA is self-consistent on the ground state's structure and magnetic order, without spin–orbit coupling. In our tests against measured gaps, mean errors for s–p semiconductors and wide-gap insulators were: TASK +0.1 and −0.5 eV, mTASK +0.4 and +0.5, LAK −0.2 and −2.4, HLE17 −0.3 and −1.7, and r²SCAN −0.6 and −2.5. All were low for oxides with empty d shells, and TASK averaged −0.7 in oxides and fluorides. VASP gives the levels, and our own scripts find the band edges. Any check in GPAW calls Libxc through a wrapper of our own for LAK and HLE17, and makes some of its PAW files afresh."}, "values": {"band_gap_in_mTASK_in_eV": 1.1, "excess_of_the_least_direct_gap_over_the_band_gap_in_mTASK_in_eV": 0.02}, "structure": {"origin_choice": 2, "cell": {"a": 5.953, "c": 8.469}, "sites": [["Fe", "8c", 0, 0, 0], ["Ge", "4b", 0, 0.25, 0.625], ["O", "16f", 0.0054, 0.0062, 0.7463]], "relaxed_in": "r²SCAN+U (U = 2.5 eV on Fe)", "starting_structure": "a measured one from the Crystallography Open Database"}, "notes_on_the_results": {"notes": ["Band gap in mTASK, by VASP, on the structure and in the magnetic order that r²SCAN+U gave: 1.10 eV, indirect. The least direct gap is 1.12 eV. That is in the zone of the magnetic cell, which is twice as large as the crystal's primitive cell and folds its bands. It has no U, but was started by a run in r²SCAN with one, in the ground state's filling of the d orbitals, and kept that filling.", "Band gap in r²SCAN+U itself, by our DFT code in the ground state: 1.65 eV, direct.", "Moments within atomic spheres in mTASK: Fe 3.56 μB (r²SCAN+U has 3.47)."]}, "run_times": {"this_calculation": ["VASP, mTASK ground state and band-edge search, including its r²SCAN+U start (28 atoms, 32 k-points, spin-polarised): 1.7 h on 16 vCPUs (Intel Xeon)."]}}